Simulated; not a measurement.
{"formula": "Rb3Y2PaTe6", "space_group": "C2/m", "property": "electric field gradients and quadrupole couplings", "method": {"name": "r²SCAN+rVV10", "program": "dft", "known_error": "In our tests on 74 crystals, none a known magnet or with a U, 83 quadrupole couplings lay typically 10% from the measured ones, but small ones can be far off, and in four salts with nearly degenerate d orbitals Fe's Mössbauer splittings were mostly 1.6 to 3 times too large."}, "notes": ["The gradients are for atoms at rest. Vzz is the tensor's principal value of largest size. A coupling is the size of eQVzz/h, for the isotope's tabulated quadrupole moment Q (Stone, IAEA, INDC(NDS)-0833, 2021). A site's number counts its element's sites in the structure's order.", "Spin–orbit coupling is left out, which can move the gradients at and beside Pa and Te. In our tests it moved some heavy elements' by next to nothing, and Bi's in Bi₂Se₃ by over half.", "The gradients are those of the magnetic state, whose order, uneven filling of the orbitals or slight distortion can give a site a gradient or an asymmetry that the structure's symmetry forbids. Where it makes a site's atoms differ, the largest is given. An NQR line leaves out the hyperfine field of that order, which would split it.", "The remaining notes are on the crystal's structure and ground state.", "Few compounds of Pa have been made, so a missing competing phase is likelier than usual.", "A partly filled 5f shell has several states in r²SCAN, and a calculation can end in one that is up to 0.1 eV per atom above the lowest, with another gap and another ranking of the magnetic orders. In our tests, r²SCAN's volumes for metals with moments on uranium, plutonium or americium ran from 6% too small to 15% too large.", "The ground state's moments on protactinium are the spins alone, without the orbital moments that spin–orbit coupling brings. The real moments on protactinium, and their order, may be quite different, and in many such metals they vanish.", "DFT can miss strong correlation in the 5f bands of protactinium, so the real states at the Fermi level may be quite different.", "r²SCAN+rVV10 can give a metal moments that are too large, or that the real one lacks, and can choose the wrong order."], "caution": "Some of these results are doubtful; see the notes after them.", "values": {"sites": {"Rb1": {"Vzz_1e21_V_per_m2": -3.39, "asymmetry": 0.04, "Vzz_axis": "at 43° to its shortest bond (to Te)", "isotope": "87Rb", "quadrupole_coupling_size_MHz": 10.9, "highest_NQR_line_MHz": 5.47}, "Rb2": {"Vzz_1e21_V_per_m2": -3.35, "asymmetry": 0.03, "Vzz_axis": "at 45° to its shortest bond (to Te)", "isotope": "87Rb", "quadrupole_coupling_size_MHz": 10.8, "highest_NQR_line_MHz": 5.41}, "Y": {"Vzz_1e21_V_per_m2": 0.12, "asymmetry": 0.89}, "Pa": {"Vzz_1e21_V_per_m2": null}, "Te1": {"Vzz_1e21_V_per_m2": -3.24, "asymmetry": 0.49}, "Te2": {"Vzz_1e21_V_per_m2": -3.15, "asymmetry": 0.25}}}, "structure": {"cell": {"a": 7.806, "b": 13.513, "c": 8.85, "beta": 107.11}, "sites": [["Rb", "2a", 0, 0, 0], ["Rb", "4g", 0, 0.3348, 0], ["Y", "4h", 0, 0.1678, 0.5], ["Pa", "2d", 0, 0.5, 0.5], ["Te", "4i", 0.2299, 0, 0.7038], ["Te", "8j", 0.2373, 0.3315, 0.705]], "relaxed_in": "r²SCAN+rVV10", "starting_structure": "a calculated one from the Alexandria database"}, "ground_state": {"method": "r²SCAN+rVV10", "program": "dft", "energy_above_hull_meV_per_atom": 20, "magnetic_order": "antiferromagnetic"}, "notes_on_the_results": {"notes": ["In 10²¹ V/m², Vzz comes out as +1.13 (asymmetry 0.39) at Pa. That isn't given as a value, since the f shell may be partly filled, and this calculation can't be relied on for which of its orbitals are filled.", "At Y, Te1 and Te2, a coarser mesh of k-points may change the gradient by up to a quarter, or by 0.04 × 10²¹ V/m² where it is small.", "Where the asymmetry is near 1, Vzz's sign and axis say little."]}, "run_times": {"this_property": ["r²SCAN+rVV10 single point with electric field gradients, 2 runs (24 atoms, spin-polarised): 16 min (120 k-points) and 25 min (240 k-points) on 16 vCPUs (Intel Xeon)."]}}